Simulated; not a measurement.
{"formula": "PdTe2", "space_group": "P-3m1", "property": "Bader charges", "method": {"name": "r²SCAN+rVV10, with Bader's analysis of the density", "program": "our DFT code", "known_error": "In our tests on over 100 crystals, our DFT code's and VASP's mean charges of an element differed by 0.01 e in the median, and by about 0.3 e at most, in perchlorates, where our DFT code's match a calculation with all the electrons."}, "notes": ["A Bader charge is not an oxidation state: in a salt it's usually smaller, and in an alloy it also counts how the atoms share the space.", "Our own script averages the atoms' charges, and gives any maximum of the density on a bond between two like atoms of a non-metal or metalloid to those atoms.", "Electrons between the atoms, as in an electride, count as an atom's unless the density has a maximum there.", "The values leave out spin–orbit coupling."], "values": {"mean_charges_e": {"Pd": -0.17, "Te": 0.08}, "mean_basin_volumes_Å3": {"Pd": 18.3, "Te": 27.6}}, "structure": {"cell": {"a": 4.052, "c": 5.162}, "sites": [["Pd", "1a", 0, 0, 0], ["Te", "2d", "1/3", "2/3", 0.2658]], "relaxed_in": "r²SCAN+rVV10", "starting_structure": "a measured one from the Crystallography Open Database"}, "ground_state": {"method": "r²SCAN+rVV10", "program": "our DFT code", "energy_above_hull_meV_per_atom": 0, "magnetic_order": "none"}, "run_times": {"this_property": ["Our DFT code, r²SCAN+rVV10 single point with Bader charges (3 atoms, 3,328 k-points): 14 s on 4 vCPUs (AMD EPYC)."]}}